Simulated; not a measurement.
{"formula": "AgGaS2", "space_group": "I-42d", "property": "sound speeds, the Debye temperature, and rough estimates of the thermal conductivity", "method": {"name": "Christoffel's equation for sound, starting from the crystal as relaxed in LAK", "program": "VASP 6.6.1", "run_in": "LAK", "by_quantity": ["Debye temperature, longitudinal speed of sound, transverse speed of sound: LAK, from the elastic constants"], "in_general": "The elastic constants, from strained cells in the ground state's own method, give the speeds and the Debye temperature. Cahill's model gives the conductivity of a glass, and Slack's formula a rough one for the crystal, with no scattering calculated and the anharmonicity guessed from Poisson's ratio. In our test on 51 measured crystals, with r²SCAN's elastic constants, Slack's was typically off by a factor of 2.6, either way. The ground state's own program gives the stresses. Our own scripts fit the elastic constants to them, and apply the published formulas."}, "values": {"longitudinal_sound_speed_of_a_polycrystal_in_km/s": 4.63, "shear_sound_speed_of_a_polycrystal_in_km/s": 2.28, "Debye_mean_of_the_sound_speeds_in_km/s": 2.54, "highest_sound_speed_in_any_direction_in_km/s": 4.9, "lowest_sound_speed_in_any_direction_in_km/s": 1.75, "acoustic_impedance_of_a_polycrystal_in_MRayl": 20.5, "Debye_temperature_from_the_elastic_constants_in_K": 268, "least_lattice_thermal_conductivity_at_300_K_by_Cahill's_model_in_W/(m_K)": 0.6, "lattice_thermal_conductivity_at_300_K_by_Slack's_formula_in_W/(m_K)": 2.0}, "structure": {"cell": {"a": 5.891, "c": 10.463}, "sites": [["Ag", "4a", 0, 0, 0], ["Ga", "4b", 0, 0, 0.5], ["S", "8d", 0.2965, 0.25, 0.125]], "relaxed_in": "LAK", "starting_structure": "a measured one from the Crystallography Open Database"}, "notes_on_the_results": {"notes": ["Sound, from the elastic constants by VASP's LAK: in a polycrystal 4.63 km/s lengthwise and 2.28 in shear, from a bulk modulus of 64.0 GPa, a shear modulus of 23.1 GPa and a density of 4.42 g/cm³. Its acoustic impedance is 20.5 MRayl.", "The three waves' speeds in km/s are 4.50, 2.71 and 2.61 along a; 4.12, 2.61 and 2.61 along c. Over all directions they range from 1.75 to 4.90.", "Debye temperature: 268 K, from a mean speed of 2.54 km/s, which is over the single crystal's directions and weights the slowest waves most.", "Cahill's model gives 0.60 W/(m K) at 300 K for the conductivity that its lattice would have as a glass, which is roughly the least that it could have.", "Slack's formula gives 2 W/(m K) at 300 K, for 8 atoms in the primitive cell and a Grüneisen parameter of 2.04, which is only guessed from Poisson's ratio, 0.34. No scattering of phonons was calculated."]}, "run_times": {"this_calculation": ["The learned potential PET-OMat, finite-difference Hessian to precondition DFT's relaxation, 5 runs (8 atoms): 7 to 10 s each on 4 vCPUs, summing to 47 s.", "VASP, LAK relaxation in a fixed cell for the elastic constants, 5 runs (8 atoms, 5×5×5 k-mesh): from 1.8 min (2 steps) to 17 min (13 steps) on 16 vCPUs, summing to 52 min.", "Together these used 14 vCPU-hours."]}}